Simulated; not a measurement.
{"formula": "YIrAl4Si2", "space_group": "P4/mmm", "property": "electric field gradients and quadrupole couplings", "method": {"name": "r²SCAN", "program": "dft", "known_error": "These runs use's own PAW data, which differ from the ground state's."}, "notes": ["The gradients are for atoms at rest. Vzz is the tensor's principal value of largest size. A coupling is the size of eQVzz/h, for the isotope's tabulated quadrupole moment Q (Stone, IAEA, INDC(NDS)-0833, 2021).", "Spin–orbit coupling is left out, which can move the gradients at and beside Ir. In our tests it moved some heavy elements' by next to nothing, and Bi's in Bi₂Se₃ by over half."], "caution": "Some of these results are doubtful; see the notes after them.", "values": {"sites": {"Y": {"Vzz_1e21_V_per_m2": 3.3, "asymmetry": 0.0}, "Ir": {"Vzz_1e21_V_per_m2": 12.5, "asymmetry": 0.0, "Vzz_axis": "along c", "isotope": "191Ir", "quadrupole_coupling_size_MHz": 246, "highest_NQR_line_MHz": 123}, "Al": {"Vzz_1e21_V_per_m2": -3.55, "asymmetry": 0.84, "isotope": "27Al", "quadrupole_coupling_size_MHz": 12.6, "highest_NQR_line_MHz": 3.41}, "Si": {"Vzz_1e21_V_per_m2": -0.02}}}, "structure": {"cell": {"a": 4.169, "c": 8.133}, "sites": [["Y", "1a", 0, 0, 0], ["Ir", "1b", 0, 0, 0.5], ["Al", "4i", 0, 0.5, 0.3325], ["Si", "2h", 0.5, 0.5, 0.141]], "relaxed_in": "r²SCAN", "starting_structure": "a guess, made by putting other elements into another crystal's structure, and relaxing or resizing it with learned potentials"}, "ground_state": {"method": "r²SCAN", "program": "dft", "energy_above_hull_meV_per_atom": 26, "magnetic_order": "none"}, "notes_on_the_results": {"notes": ["By Löwdin's projections in the DFT code, Ir's d orbitals hold 8.28 electrons, and dxy + dx²−y² − (dxz + dyz)/2 − dz² is 0.00, with z along the axis of Vzz. These counts move charge from anions to cations, so they compare only between sites with like neighbours, and to about 0.03 electron. A positive imbalance makes Vzz more positive, but uneven p orbitals, which aren't counted, often outweigh it.", "The gradient at Ir is less sure than the known error says.", "At Y, Al and Si, a coarser mesh of k-points may change the gradient by up to a quarter, or by 0.04 × 10²¹ V/m² where it is small.", "At Si the asymmetry comes out as 0.00. Only Vzz is given as a value, and it shows only that the gradient is near zero, since in a metal so small a one may be mostly the k-mesh's noise.", "Where the asymmetry is near 1, Vzz's sign and axis say little."]}, "run_times": {"this_property": ["r²SCAN single point with electric field gradients (8 atoms, 2,744 k-points): 23 s on 4 vCPUs (Intel Xeon).", "r²SCAN single point with electric field gradients on a coarser k-mesh as a check (8 atoms, 1,280 k-points): 12 s on 4 vCPUs (Intel Xeon).", "r²SCAN single point (8 atoms, 576 k-points): 12 s on 4 vCPUs (AMD EPYC).", "Together these used 3.1 vCPU-minutes."]}}